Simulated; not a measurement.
{"formula": "BiVO4", "space_group": "I4_1/amd", "property": "the elastic constants, and the bulk, shear and Young's moduli", "method": {"name": "small strains, starting from the crystal as relaxed in optB88-vdW", "program": "VASP 6.6.1", "run_in": "optB88-vdW", "as_run": ["VASP strained the relaxed crystal, in optB88-vdW."], "in_general": "The cell is strained slightly along each independent direction, its atoms are relaxed, and the elastic constants are read from the stresses, in the ground state's own method and magnetic order. The moduli are Hill's means for a dense polycrystal at 0 K. They say how a perfect crystal gives at first, and nothing of when it yields or breaks. Our DFT code, VASP or ABINIT gives the forces and stresses, and our own scripts fit the constants to them. Outside our DFT code they also relax the atoms, and they correct VASP's stress for its cutoff."}, "notes": ["VASP strained the relaxed crystal, in optB88-vdW."], "caution": "Some of these results are doubtful; see the notes after them.", "values": {"bulk_modulus_in_GPa": 118, "shear_modulus_in_GPa": 35, "Young's_modulus_in_GPa": 96}, "structure": {"origin_choice": 2, "cell": {"a": 7.343, "c": 6.485}, "sites": [["Bi", "4a", 0, 0.75, 0.125], ["V", "4b", 0, 0.25, 0.375], ["O", "16h", 0, 0.0683, 0.2062]], "relaxed_in": "optB88-vdW", "starting_structure": "a measured one from the Crystallography Open Database"}, "notes_on_the_results": {"notes": ["Elastic constants in GPa (atoms relaxed under strains of about 1%, x along a and y in the plane of a and b): C₁₁ = 200, C₁₂ = 43.0, C₁₃ = 85.6, C₃₃ = 265, C₄₄ = 35.1, C₆₆ = 8.5.", "A polycrystal, by Hill's mean: bulk modulus 118 GPa, shear modulus 35.3 GPa, Young's modulus 96.2 GPa, Poisson's ratio 0.36. The crystal is so anisotropic that the mean is only a rough guide, since Reuss's and Voigt's bounds put the shear modulus between 24.8 and 45.8 GPa."]}, "run_times": {"this_calculation": ["The learned potential PET-OMat, finite-difference Hessian to precondition DFT's relaxation, 4 runs (12 atoms): 8 to 11 s each on 4 vCPUs (AMD EPYC), summing to 38 s.", "VASP, optB88-vdW relaxation in a fixed cell for the elastic constants, 4 runs (12 atoms, 5×5×5 k-mesh): from 4.7 min (3 steps) to 9.0 min (4 steps) on 16 vCPUs (AMD EPYC), summing to 25 min.", "Together these used 6.8 vCPU-hours."]}}